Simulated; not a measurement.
{"formula": "TiVW", "space_group": "P4/nmm", "property": "orbital make-up of the electronic states", "method": {"name": "r²SCAN, with Löwdin's projections of the states", "program": "our DFT code", "known_error": "In our tests on 61 crystals, our DFT code and VASP agreed within 0.05 eV on a centre and 1 point on a share nine times in ten, but another choice of orbitals often changes a share by 10 to 60% of itself, and typically moves a centre by 0.1 eV, or by 0.3 for an early metal's d and 0.7 for a metal's p."}, "notes": ["Our DFT code projects the states on free atoms' orbitals, made orthogonal by Löwdin's method, and our own script averages over energy, so counts and shares are approximate.", "A shell's centre is the mean energy of the middle 80% of its filled states, over all its element's atoms, and its marks are the means around their 10% and 90% points. Its count includes its share of the bonds, so a formally empty shell has one too.", "Energies are from the Fermi level, and states are counted down to −17 eV. A shell may have gaps between its marks, so its centre is a mean and needn't be a level. Weight in a distant band can pull a mark far out, and the centre too.", "Densities of states are of both spins, and are converged to about 5%, except beside narrow peaks and in dips. Those at the Fermi level are averaged over about 0.1 eV, so beside a steep edge they take in its tail.", "The rest of the states lies in shells that aren't named, such as most elements' outer s, or in no orbital, as between the atoms. Most metals' empty p shells aren't projected on, so their neighbours' counts and shares take in part of that weight.", "These states are calculated without spin–orbit coupling, which would split W 5d.", "The remaining notes are on the crystal's structure and ground state.", "r²SCAN can give a metal moments that are too large, or that the real one lacks, and can choose the wrong order."], "structure": {"origin_choice": 2, "cell": {"a": 3.113, "c": 9.509}, "sites": [["Ti", "2c", 0.25, 0.25, 0.1007], ["V", "2c", 0.25, 0.25, 0.4194], ["W", "2c", 0.25, 0.25, 0.732]], "relaxed_in": "r²SCAN", "starting_structure": "a calculated one from the Alexandria database"}, "values": {"filled_shells": {"Ti 3d": {"electrons_per_atom": 2.9, "centre_eV": -1.42, "lower_mark_eV": -3.3, "upper_mark_eV": -0.2}, "V 3d": {"electrons_per_atom": 3.9, "centre_eV": -1.45, "lower_mark_eV": -3.3, "upper_mark_eV": -0.3}, "W 5d": {"electrons_per_atom": 5.1, "centre_eV": -2.04, "lower_mark_eV": -3.7, "upper_mark_eV": -0.5}}, "states_at_the_fermi_level_per_eV_per_atom": 1.13, "mean_states_per_eV_per_atom_in_ranges_from_the_fermi_level": {"−1.5 to 0 eV": 1.42, "−0.3 to 0 eV": 1.42, "0 to 0.3 eV": 0.98, "0 to 1.5 eV": 0.74}, "shares_at_the_fermi_level_percent": {"V 3d": 36, "Ti 3d": 29, "W 5d": 21, "the rest": 15}, "states_at_the_fermi_level_per_eV_per_atom_of_its_element": {"Ti 3d": 0.97, "V 3d": 1.22, "W 5d": 0.7}}, "ground_state": {"method": "r²SCAN", "program": "our DFT code", "energy_above_hull_meV_per_atom": 77, "magnetic_order": "antiferromagnetic"}, "notes_on_the_results": {"notes": ["Within 1.5 eV of the Fermi level the density of states, per eV and atom and averaged over about 0.1 eV, is highest (1.58) at −0.95 eV. It stays above half of that from −2.03 to +0.62 eV, which reaches beyond those 1.5 eV. Within 1.5 eV of the Fermi level it is lowest (0.49) at +0.90 eV."]}, "run_times": {"this_property": ["Our DFT code, r²SCAN single point with density of states (12 atoms, 363 k-points, 1,764-point k-mesh for the density of states, spin-polarised): 51 s on 16 vCPUs (Intel Xeon)."]}}